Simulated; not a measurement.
{"subject": "Segregation of Sb in place of Si to the coincidence interface of tetragonal WSi2(110) with Si-terminated 3C-SiC(111)", "series": ["Guests in place of Si at the coincidence interface of tetragonal WSi2(110) with Si-terminated 3C-SiC(111), in which the guest changes", "Sb in place of Si at the interfaces of WSi2 (C11b), in which the other material or the faces that meet changes"], "method": "Plane-wave PAW r²SCAN, at a cutoff of 390 eV, with no spin–orbit coupling, zero-point energy or entropy. The periodic cell has 144 sites and one guest for every 0.71 nm² of the interface, 9.0 Å from its images. Its size is fixed, and its second interface, whose atoms are held, is 13.6 Å away across the WSi2. The learned potential PET-MAD proposed forms at the interface from 63 starts. r²SCAN relaxed 7 of those forms, mostly the likeliest to be lowest. The perfect crystal, in a cell of 81 sites, was searched likewise. Throughout, the perfect crystal included, the guest replaces one Si atom. It may prefer another sort of site, which isn't compared here. A guest beside a vacancy wasn't tried, and a large one may lie lower there. Nor was it tried on the sites of the SiC or inside that, where it may lie lower. Relaxations ran to 0.015 eV/Å, looser than the program's default, on 6 k-points with a Gaussian smearing of 0.25 eV. Each energy is a single point on 35 k-points, at a smearing of 0.15 eV, with a search for lower electronic states, extrapolated to no smearing. In those the program solves a few k-points and interpolates to the rest, which isn't its default, and the search's trials take a coarser mesh. The other cells' meshes are about as dense. The other methods are such single points on r²SCAN's lowest structures, scaled to their own volume of WSi2: PBEsol (390 eV, lengths × 0.9988) and RPBE (390 eV, lengths × 1.011). Neighbours are an element's atoms up to 1.25 times as far as its nearest. A segregation energy is a form's energy less that of the guest's lowest form in the perfect crystal, so a negative one means that the interface binds it. The perfect crystal's lowest form was also relaxed in r²SCAN in a cell of 432 sites. That changes its lowest energy by -0.06 eV in r²SCAN, -0.04 eV in PBEsol and -0.04 eV in RPBE, and the segregation energies count from there. Whether the guest would dissolve or precipitate isn't tested.", "known_errors": "In our tests on 6 cases at interfaces, twice the area moved the lowest segregation energy by 0.04 eV on average (8% of the mean size, and at most 0.11 eV), and the change in the work of separation by 0.07 eV on average (8% of the mean size, and at most 0.18 eV). Harder searches on other potentials found a form over 0.05 eV lower, in the bulk or at the interface, in none of 20 random cases, and on the faces in 4 of 20. None of those tests had a compound wire or SiO2. In MoSi2 and WSi2 a defect's energy can converge slowly with the cell's size. So a weak binding's sign may differ at a lower coverage. ", "lab_check": "Too few measurements could be compared to pass or fail our segregation energies at interfaces. Against the only one, a loosely measured enthalpy at Al's interface with Al₂O₃, r²SCAN bound the guest too weakly, by 57% of the measured size.", "clean_interface": {"method": "r²SCAN", "surface_cells_of_wire_and_partner": [4, 9], "angle_between_their_shortest_lattice_vectors_deg": 0.2, "wire_strain_percent": 0, "partner_principal_strains_percent": [-1.7, -2.5], "wire_thickness_A": 13.6, "partner_thickness_A": 10.5, "wire_atoms_in_a_full_layer": 12, "wire_atoms_added_at_the_interface": 0, "wires_outer_layers": [{"atoms": 12, "spacing_from_the_partners_first_layer_A": 2.44}], "pairs_across_the_interface": {"Si-C": {"shortest_A": 3.12}, "Si-Si": {"shortest_A": 2.34, "within_2.66_A": {"pairs_per_nm2": 2.8, "mean_A": 2.35}}, "W-C": {"shortest_A": 3.35}, "W-Si": {"shortest_A": 2.52, "within_3.28_A": {"pairs_per_nm2": 9.9, "mean_A": 2.79}}}, "work_of_separation_J_m2": 3.45, "work_of_parting_one_layer_within_the_wire_J_m2": 3.96, "found_by": "learned potentials' searches over translations and the number of the wire's formula units, with the lowest forms relaxed in r²SCAN. The orientation and termination were chosen, and the interface was kept sharp."}, "in_the_perfect_crystal": [{"form": "in place of Si", "r²SCAN": {"site_without_the_guest": {"neighbours": "9 Si at a mean 2.88 Å and 5 W at a mean 2.61 Å", "Voronoi_volume_A3": 13.4}, "guest_to_neighbours_A": {"W": [2.64, 2.68, 2.68, 2.68, 2.68], "Si": [2.69, 2.71, 2.71, 2.71, 2.71, 3.23, 3.23, 3.23, 3.23]}, "guest_Voronoi_volume_A3": 14.5, "largest_move_of_the_host_A": 0.1, "guest_Bader_charge_e": -0.04, "guest_Hirshfeld_moment_muB": 0.0}, "PBEsol": {"guest_Hirshfeld_moment_muB": 0.0}, "RPBE": {"guest_Hirshfeld_moment_muB": 0.0}}], "at_the_interface": [{"form": "in place of Si, 1.0 Å from the plane (the roomiest site)", "such_places_per_nm2": 1.41, "r²SCAN": {"site_without_the_guest": {"neighbours": "5 Si at a mean 2.61 Å and 4 W at a mean 2.68 Å", "Voronoi_volume_A3": 14.8}, "guest_to_neighbours_A": {"Si": [2.47, 2.71, 2.76, 2.76, 2.96], "W": [2.69, 2.7, 2.7, 3.0], "C": [3.38, 3.4, 3.4]}, "guest_Voronoi_volume_A3": 16.6, "largest_move_of_the_host_A": 0.22, "guest_Bader_charge_e": -0.23, "guest_Hirshfeld_moment_muB": 0.0, "segregation_energy_eV": -1.65}, "PBEsol": {"guest_Hirshfeld_moment_muB": 0.0}, "RPBE": {"guest_Hirshfeld_moment_muB": 0.0}}, {"form": "in place of Si, 1.0 Å from the plane", "such_places_per_nm2": 1.41, "r²SCAN": {"site_without_the_guest": {"neighbours": "5 Si at a mean 2.60 Å and 4 W at a mean 2.66 Å", "Voronoi_volume_A3": 14.5}, "guest_to_neighbours_A": {"Si": [2.47, 2.73, 2.76, 2.76, 2.88], "W": [2.66, 2.68, 2.68, 2.91], "C": [3.37, 3.37, 3.38]}, "guest_Voronoi_volume_A3": 16.1, "largest_move_of_the_host_A": 0.22, "guest_Bader_charge_e": -0.2, "guest_Hirshfeld_moment_muB": 0.0, "segregation_energy_eV": -1.5}}, {"form": "in place of Si, 1.2 Å from the plane", "such_places_per_nm2": 2.82, "r²SCAN": {"site_without_the_guest": {"neighbours": "7 Si at a mean 2.77 Å, 4 W at a mean 2.62 Å and 3 C at a mean 3.60 Å", "Voronoi_volume_A3": 14.4}, "guest_to_neighbours_A": {"W": [2.65, 2.69, 2.7, 2.81], "Si": [2.69, 2.73, 2.76, 2.8, 2.82, 2.83, 3.3, 3.34], "C": [3.12, 3.66, 3.67]}, "guest_Voronoi_volume_A3": 15.7, "largest_move_of_the_host_A": 0.13, "guest_Bader_charge_e": -0.04, "guest_Hirshfeld_moment_muB": 0.0, "segregation_energy_eV": -1.43}}, {"form": "in place of Si, 1.2 Å from the plane", "such_places_per_nm2": 1.41, "r²SCAN": {"site_without_the_guest": {"neighbours": "4 W at a mean 2.62 Å, 8 Si at a mean 2.83 Å and 3 C at a mean 3.60 Å", "Voronoi_volume_A3": 14.5}, "guest_to_neighbours_A": {"W": [2.64, 2.7, 2.7, 2.82], "Si": [2.72, 2.72, 2.73, 2.82, 2.84, 2.84, 3.33, 3.33, 3.37], "C": [3.15, 3.66, 3.66]}, "guest_Voronoi_volume_A3": 15.7, "largest_move_of_the_host_A": 0.12, "guest_Bader_charge_e": -0.01, "guest_Hirshfeld_moment_muB": 0.0, "segregation_energy_eV": -1.41}}, {"form": "in place of Si, 1.2 Å from the plane", "such_places_per_nm2": 1.41, "r²SCAN": {"site_without_the_guest": {"neighbours": "8 Si at a mean 2.83 Å, 4 W at a mean 2.61 Å and 1 C at a mean 3.12 Å", "Voronoi_volume_A3": 14.3}, "guest_to_neighbours_A": {"W": [2.68, 2.69, 2.69, 2.78], "Si": [2.7, 2.73, 2.73, 2.83, 2.85, 2.85, 3.3, 3.3], "C": [3.02]}, "guest_Voronoi_volume_A3": 15.6, "largest_move_of_the_host_A": 0.13, "guest_Bader_charge_e": -0.02, "guest_Hirshfeld_moment_muB": 0.0, "segregation_energy_eV": -1.37}}, {"form": "in place of Si, 1.2 Å from the plane", "such_places_per_nm2": 2.82, "r²SCAN": {"site_without_the_guest": {"neighbours": "8 Si at a mean 2.82 Å, 4 W at a mean 2.62 Å and 1 C at a mean 3.15 Å", "Voronoi_volume_A3": 14.3}, "guest_to_neighbours_A": {"W": [2.67, 2.67, 2.7, 2.81], "Si": [2.69, 2.72, 2.75, 2.78, 2.84, 2.87, 3.28, 3.34], "C": [3.04]}, "guest_Voronoi_volume_A3": 15.6, "largest_move_of_the_host_A": 0.14, "guest_Bader_charge_e": -0.02, "guest_Hirshfeld_moment_muB": 0.0, "segregation_energy_eV": -1.36}}, {"form": "in place of Si, 3.5 Å from the plane (the tightest site)", "such_places_per_nm2": 1.41, "r²SCAN": {"site_without_the_guest": {"neighbours": "5 W at a mean 2.59 Å and 9 Si at a mean 2.88 Å", "Voronoi_volume_A3": 13.2}, "guest_to_neighbours_A": {"W": [2.58, 2.62, 2.69, 2.69, 2.69], "Si": [2.68, 2.69, 2.69, 2.73, 2.77, 3.21, 3.21, 3.24, 3.24]}, "guest_Voronoi_volume_A3": 14.4, "largest_move_of_the_host_A": 0.16, "guest_Bader_charge_e": -0.05, "guest_Hirshfeld_moment_muB": 0.0, "segregation_energy_eV": -0.35}}], "lowest_form": {"segregation_energy_eV": {"r²SCAN": -1.65, "PBEsol": -1.53, "RPBE": -1.51}, "agreement": "The methods agree on the sign. In r²SCAN, PBEsol and RPBE the interface binds the guest. They span 0.14 eV, or 8% of the largest."}, "cohesion": {"method": "The cell is parted between its two materials by 13 Å of vacuum, with a dipole correction, and relaxed. The change in the work of separation is the guest's energy on the faces less that in its lowest form at the interface (Rice and Wang's measure), so a positive one strengthens it and a negative one embrittles it. This is ideal brittle parting, with no plasticity, and it matters only as far as the guest gathers there. r²SCAN relaxed 3 of the potential's forms on the faces. The two materials stay joined at the cell's second interface.", "lab_check": "This sort missed its lab check, of the sign of a guest's effect on adhesion. With the guest in the lowest form that counted on either face, r²SCAN (in some cases r²SCAN+rVV10) had the right sign in 12 of 13 cases where it lowers a measured adhesion, and in 6 of 11 where it raises one (3 of 11 before we found values on oxides' faces unsound, and stopped counting them). With the guest kept on the wire's face those were 9 of 13 and 9 of 11. Most of the measurements are loose, and a bare face can be far more reactive than a real one.", "doubts": ["Some of these results are doubtful; see the notes after them."], "with_the_guest_on_the_face_of_the_wire": {"form": "in place of Si, 1.3 Å beyond the outermost plane of the face of WSi2", "r²SCAN": {"site_without_the_guest": {"neighbours": "4 Si at a mean 2.62 Å and 4 W at a mean 2.62 Å"}, "guest_off_that_site_A": 1.34, "guest_to_neighbours_A": {"Si": [2.8, 3.06, 3.06], "W": [2.96, 2.96, 3.06]}, "largest_move_of_the_host_A": 0.09, "guest_Bader_charge_e": -0.15, "guest_Hirshfeld_moment_muB": 0.0, "change_in_work_function_eV": 0.23, "segregation_energy_eV": -3.04}, "PBEsol": {"guest_Hirshfeld_moment_muB": 0.0}, "RPBE": {"guest_Hirshfeld_moment_muB": 0.0}, "change_in_work_of_separation_eV_per_guest": {"r²SCAN": -1.4, "PBEsol": -1.22, "RPBE": -1.46}, "at_this_coverage": {"r²SCAN": {"J_m2": -0.32, "percent_of_the_clean_work": -9.2}}, "agreement": "The methods agree on the sign. In r²SCAN, PBEsol and RPBE it lowers the work of this parting, which isn't the easiest. They span 0.24 eV, or 16% of the largest."}, "with_the_guest_on_the_face_of_the_other_material": {"form": "2.1 Å beyond the outermost plane of the face of SiC, with one Si site left empty on the other face", "r²SCAN": {"site_without_the_guest": {"neighbours": "4 Si at a mean 2.62 Å and 4 W at a mean 2.62 Å"}, "guest_to_neighbours_A": {"Si": [2.68, 2.69, 2.69], "C": [3.01]}, "largest_move_of_the_host_A": 0.25, "guest_Bader_charge_e": -0.08, "guest_Hirshfeld_moment_muB": 0.03, "change_in_work_function_eV": -0.13, "segregation_energy_eV": -3.91}, "PBEsol": {"guest_Hirshfeld_moment_muB": 0.06}, "RPBE": {"guest_Hirshfeld_moment_muB": 0.05}, "change_in_work_of_separation_eV_per_guest": {"r²SCAN": -2.26, "PBEsol": -2.11, "RPBE": -2.54}, "at_this_coverage": {"r²SCAN": {"J_m2": -0.51, "percent_of_the_clean_work": -14.8}}, "agreement": "The methods agree on the sign. In r²SCAN, PBEsol and RPBE it lowers the work of separation of the interface. They span 0.43 eV, or 17% of the largest."}, "notes_on_the_results": {"doubts": ["In r²SCAN, PBEsol and RPBE, on the faces, the cell without the guest is magnetic, and the guest can change its moments."]}}, "structure": {"about": "The lowest form at the interface, relaxed in r²SCAN, in Å, from the guest outwards. The interface is normal to z.", "cell": [[9.029, 0.0, 0.0], [4.459, 7.851, 0.0], [-0.456, -0.265, 24.148]], "atoms": "Sb 0.00 0.00 0.00; Si 0.00 0.00 2.47; W -2.29 -1.33 -0.43; W -0.02 2.67 -0.41; W 2.31 -1.34 -0.41; Si 2.31 1.34 -0.48; Si -2.35 1.37 -0.45; Si 0.03 -2.72 -0.45; Si -1.15 -0.67 -2.65; W 1.13 0.66 -2.71; C -1.52 -0.89 2.88; C 1.52 -0.88 2.91; C -0.01 1.76 2.91; Si -1.13 1.96 -2.64; Si 1.15 -1.95 -2.64; Si 2.96 -0.08 2.05; Si 1.39 2.62 2.05; Si -1.53 -2.56 2.06; Si -2.98 -0.07 2.06; Si 1.59 -2.54 2.08; Si -1.42 2.64 2.08; C 2.97 1.73 2.60; C 0.03 -3.46 2.63; C -2.99 1.74 2.63; Si 1.09 3.28 -2.64; Si 3.39 -0.67 -2.64; W -3.39 0.65 -2.72; W -1.11 -3.26 -2.72; Si 4.52 0.02 -0.39; Si 2.25 3.92 -0.39; Si -3.37 -1.96 -2.61; Si 3.36 1.96 -2.73; Si 0.00 0.00 -4.94; Si -1.52 -0.88 4.73; Si 1.53 -0.88 4.74; Si -0.01 1.76 4.74; Si -4.49 -2.61 -0.18; W 4.49 2.61 -0.60; C -2.99 -3.50 2.75; C -4.52 -0.87 2.75; Si 4.50 2.62 1.93; Si 2.23 1.30 -4.94; Si -2.27 1.31 -4.93; Si 0.01 -2.62 -4.93; W -2.25 -1.31 -4.95; C 1.52 0.88 5.31; W -0.02 2.61 -4.94; W 2.26 -1.31 -4.94; C 0.01 -1.76 5.31; C -1.53 0.88 5.31; Si -4.49 -2.61 2.16; Si 2.98 1.74 4.54; Si 0.03 -3.48 4.57; Si -3.01 1.74 4.57; C -3.03 -1.76 5.30; C 3.03 -1.76 5.33; C -0.03 3.51 5.33; Si -2.99 -3.50 4.63; Si -4.52 -0.87 4.63; Si 4.52 0.00 -4.94; Si 2.23 3.93 -4.94; C 4.50 0.88 5.21; C 2.99 3.48 5.21; W -5.61 -3.27 -2.69; Si 5.64 3.28 -2.70; Si -4.50 -2.62 -4.92; W 4.49 2.62 -4.96; Si -1.13 -0.66 -7.19; W 1.12 0.65 -7.20; Si 1.51 0.88 7.17; Si 0.01 -1.76 7.18; Si -1.52 0.88 7.18; C -5.99 -3.49 2.78; Si -1.14 1.96 -7.20; Si 1.15 -1.96 -7.20; C 0.01 0.01 7.79; Si 6.75 3.93 -0.40; Si -3.02 -1.76 7.16; W -3.39 0.65 -7.19; W -1.11 -3.27 -7.19; Si 3.38 -0.66 -7.20; Si 1.10 3.27 -7.20; Si 3.02 -1.77 7.21; Si -0.04 3.50 7.21; Si -3.36 -1.95 -7.20; Si 3.37 1.96 -7.21; C -1.50 -2.63 7.75; C -3.03 -0.01 7.75; C 3.01 -0.01 7.79; C 1.47 2.62 7.79; Si -6.00 -3.49 4.66; C 1.50 -2.62 7.86; C -1.54 2.60 7.86; Si 4.50 0.88 7.11; Si 2.98 3.48 7.11; C 5.99 3.48 5.26; Si 6.75 3.93 -4.93; C 4.49 2.61 7.77; C -4.50 -2.62 7.88; Si 0.01 0.00 -9.53; Si 0.02 0.01 9.67; W -5.62 -3.27 -7.17; Si 5.60 3.26 -7.21; W -2.25 -1.31 -9.42; W 2.27 -1.31 -9.42; W -0.02 2.62 -9.42; Si -2.28 1.28 -9.48; Si -0.01 -2.61 -9.48; Si 2.23 1.30 -9.53; Si 5.99 3.49 7.17; Si -1.50 -2.63 9.61; Si -3.03 -0.01 9.61; Si 3.02 0.00 9.66; Si 1.49 2.63 9.66; Si 1.51 -2.63 9.79; Si -1.54 2.61 9.79; C -1.50 -0.87 10.16; Si 4.51 0.02 -9.50; Si 2.24 3.92 -9.50; C 1.51 -0.84 10.41; C 0.02 1.73 10.41; Si -4.49 -2.61 -9.41; W 4.49 2.61 -9.44; C 2.97 1.73 10.22; C -0.06 -3.51 10.35; C -3.08 1.68 10.35; Si 4.48 2.61 9.66; Si -4.50 -2.62 9.78; C -2.94 -3.49 10.36; C -4.49 -0.83 10.36; W 1.12 0.65 -11.69; Si 1.12 -1.99 -11.67; Si -1.18 1.95 -11.67; Si -1.56 -0.91 12.03; Si 6.74 3.92 -9.41; W -1.12 -3.26 -11.73; W -3.39 0.64 -11.73; Si -3.35 -1.95 -11.62; Si 1.06 3.27 -11.77; Si 3.37 -0.69 -11.77; C -6.01 -3.50 10.37; Si 3.38 1.97 -12.04; W -5.61 -3.27 -11.55; Si 5.63 3.27 -11.67"}, "run_times": ["relaxations with the learned potential PET-MAD, which propose the guest's sites, 3 runs (81 to 144 atoms): 53 to 159 s each on 16 vCPUs (AMD EPYC, Intel Xeon).", "r²SCAN relaxation, 17 runs (81 to 144 atoms): 39 to 1,441 s each on 8 vCPUs (AMD EPYC, Intel Xeon).", "r²SCAN single point, with a search for lower electronic states, in the DFT code, 4 runs (81 atoms): 181 to 300 s each on 8 vCPUs (AMD EPYC).", "PBEsol stresses of the perfect crystal, for its lattice, in the DFT code (3 atoms): 22 s on 16 vCPUs (AMD EPYC).", "PBEsol single point, with a search for lower electronic states, in the DFT code, 4 runs (81 atoms): 87 to 172 s each on 8 vCPUs (AMD EPYC, Intel Xeon).", "RPBE stresses of the perfect crystal, for its lattice, in the DFT code (3 atoms): 25 s on 16 vCPUs (AMD EPYC).", "RPBE single point, with a search for lower electronic states, in the DFT code, 4 runs (81 atoms): 94 to 149 s each on 8 vCPUs (AMD EPYC).", "r²SCAN single point, with a search for lower electronic states, in the DFT code, 10 runs (144 atoms): 238 to 2,656 s each on 16 vCPUs (AMD EPYC, Intel Xeon).", "PBEsol single point, with a search for lower electronic states, in the DFT code (144 atoms): 169 s on 16 vCPUs (Intel Xeon).", "PBEsol single point, with a search for lower electronic states, in the DFT code, 2 runs (144 atoms): 21 to 45 s each on one H200.", "RPBE single point, with a search for lower electronic states, in the DFT code (144 atoms): 297 s on 16 vCPUs (Intel Xeon).", "RPBE single point, with a search for lower electronic states, in the DFT code, 2 runs (144 atoms): 16 to 47 s each on one H200.", "r²SCAN single point, with a search for lower electronic states, in the DFT code (144 atoms): 60 s on one H200.", "PBEsol single point, with a search for lower electronic states, in the DFT code, 4 runs (144 to 432 atoms): 22 to 50 s each on one H100.", "RPBE single point, with a search for lower electronic states, in the DFT code, 4 runs (144 to 432 atoms): 23 to 54 s each on one H100.", "r²SCAN relaxation (432 atoms): 20 s on one H100.", "r²SCAN single point, with a search for lower electronic states, in the DFT code, 2 runs (432 atoms): 41 to 51 s each on one H100."]}